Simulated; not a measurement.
{"formula": "NbI4", "space_group": "Cmc2_1", "property": "relaxed structure and formation energy", "method": {"name": "r²SCAN+rVV10", "program": "our DFT code", "known_error": "On crystals of molecules or chains in our tests, it missed measured formation enthalpies by 0.07 eV per atom and volumes by 3% on average. Its competing phases and elements may have used any of our builds. Put on one zero, their energies agreed within 0.13 meV per atom in nine of ten, but about one magnetic run in fifty ended in another state."}, "notes": ["A learned potential took the relaxation's first steps, and DFT finished it. No distortion of lower symmetry was looked for, except any that an order of spins or orbitals brings, so the crystal may be unstable against one.", "The values with spin–orbit coupling rest on a further run, with no atom moved. All the others leave it out. In our tests on six compounds, our DFT code and VASP differed by 0.01 eV per atom on average in the coupling's effect on the formation energy.", "The hull is built from a list of measured and predicted phases of these elements, in the same method. Most of those were relaxed by a learned potential and then loosely by DFT, which in a few left the potential's cell as it was.", "In our tests the cohesive energies of 22 transition metals missed by 0.4 eV per atom on average, and a compound carries its elements' errors in proportion.", "A label such as I1 counts that element's sites, in the structure's order.", "The formation energy is relative to bcc Nb and solid I₂.", "Its band edges weren't searched for again with spin–orbit coupling, so its gap with that may be too wide. Its two gaps alone don't show whether spin–orbit coupling has inverted the bands.", "With spin–orbit coupling a gap in r²SCAN+rVV10 is usually too narrow, unless the bands are inverted, so it needn't be nearer the real one than the gap without."], "caution": "Some of these results are doubtful; see the notes after them.", "values": {"formation_energy_eV_per_atom": -0.575, "energy_above_hull_meV_per_atom": 0, "cohesive_energy_eV_per_atom": 3.09, "band_gap_eV": 0.56, "gap_is_direct": false, "least_direct_gap_eV": 0.58, "density_g_per_cm3": 5.52, "volume_Å3_per_atom": 36.11, "magnetic_order": "none", "formation_energy_with_spin_orbit_eV_per_atom": -0.562, "band_gap_with_spin_orbit_eV": 0.34, "least_direct_gap_with_spin_orbit_eV": 0.38, "dimensions_of_bonding": 1, "is_polar": true, "nearest_neighbours_Å": {"Nb–I": 2.71}, "neighbours": {"Nb": "6 I (2 at 2.71, 2 at 2.75 and 2 at 2.93 Å) and 1 Nb at 3.28 Å [NbI₆ octahedron, angles 81 to 107°]", "I1 and I2": "2 Nb at 2.75 Å (73° apart)", "I3 and I4": "2 Nb at 2.93 Å (99° apart)", "I5 and I6": "1 Nb at 2.71 Å"}, "lowest_mixture_of_other_formulas": [{"formula": "NbI5", "space_group": "P-1", "share_of_atoms": 0.686, "formation_energy_eV_per_atom": -0.526, "structure_is_from": "the Materials Project"}, {"formula": "Nb3I8", "space_group": "R-3m", "share_of_atoms": 0.314, "formation_energy_eV_per_atom": -0.658, "structure_is_from": "the Materials Project"}], "energy_above_that_mixture_meV_per_atom": -7}, "measured": ["Measured: density 5.6 g/cm³.", "Measured: density 5.6 g/cm³ (orthorhombic, 298 K).", "Measured: formation enthalpy -260 kJ/mol."], "structure": {"cell": {"a": 7.734, "b": 13.283, "c": 14.058}, "sites": [["Nb", "8b", 0.2122, 0.1252, 0], ["I", "4a", 0, 0.0128, 0.4122], ["I", "4a", 0, 0.2629, 0.0883], ["I", "4a", 0, 0.2562, 0.5763], ["I", "4a", 0, 0.4931, 0.4232], ["I", "8b", 0.2438, 0.2389, 0.8407], ["I", "8b", 0.2457, 0.0113, 0.1591]], "relaxed_in": "r²SCAN+rVV10", "before_relaxation": {"source": "a calculated one from the Materials Project", "space_group": "Cmc2_1", "cell": {"a": 7.805, "b": 13.746, "c": 14.481}, "sites": [["Nb", "8b", 0.2126, 0.1239, 0], ["I", "4a", 0, 0.0099, 0.4142], ["I", "4a", 0, 0.258, 0.0853], ["I", "4a", 0, 0.2612, 0.5742], ["I", "4a", 0, 0.4907, 0.4253], ["I", "8b", 0.2439, 0.2335, 0.8447], ["I", "8b", 0.2454, 0.0132, 0.1547]]}}, "notes_on_the_results": {"notes": ["With a gap as narrow as this crystal's, r²SCAN+rVV10 can put the wrong valley lowest, as it does in Ge.", "Through its 6 I, Nb shares edges with 2 Nb.", "The strongest bonds, judged by their lengths, form chains, and the shortest contact between those is I–I at 3.97 Å.", "Another structure of this formula, one built by analogy with a form of NbBr₄, in space group C2/m, lies 1 meV per atom above the crystal, which counts as a tie, and has nearly the same volume.", "No lower state came from starting with parallel or opposed spins.", "The band gap is indirect, from Γ to a point near k = (0, 0.24, 0). At their nearest, the two edges' k-points lie 0.12 Å⁻¹ apart. The least direct gap lies at a point near k = (0, 0.22, 0). Here k is in the reciprocal axes of the conventional cell.", "At its size, the gap in r²SCAN+rVV10 is typically 20 to 40% too narrow, by our tests, and can be under half the real one."]}, "run_times": {"relaxation_and_ground_state": ["Our DFT code, r²SCAN+rVV10 single point, 3 runs (20 atoms): from 15 s (18 k-points, spin-polarised) to 21 s (64 k-points) on 16 vCPUs (AMD EPYC), summing to 53 s.", "Our DFT code, r²SCAN+rVV10 single point, 2 runs (20 atoms, 16 k-points): 19 s (light settings) and 28 s on 4 vCPUs (AMD EPYC).", "Our DFT code, r²SCAN+rVV10 relaxation, 2 runs (20 atoms): 23 s (75 k-points, 2 steps) and 39 s (32 k-points, 7 steps) on 16 vCPUs (AMD EPYC).", "Our DFT code, r²SCAN+rVV10 single point with band energies, 3 runs (20 atoms, 32 k-points): from 15 s (bands at 7 k-points) to 41 s (bands at 57 k-points) on 16 vCPUs (AMD EPYC), summing to 74 s.", "Our DFT code, r²SCAN+rVV10+SOC single point with band energies (20 atoms, 16 k-points, bands at 11 k-points): 57 s on 16 vCPUs (AMD EPYC).", "Together these used 69 vCPU-minutes."]}}